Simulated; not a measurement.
{"formula": "Cs2S2O6", "space_group": "P6_3mc", "property": "relaxed structure and formation energy", "method": {"name": "r²SCAN", "program": "dft", "known_error": "On oxides and halides in our tests, it missed measured formation enthalpies by 0.07 eV per atom and volumes by 1% on average. Its competing phases and elements may have used one too. Put on one zero, their energies agreed within 0.13 meV per atom in nine of ten, but about one magnetic run in fifty ended in another state."}, "notes": ["A learned potential took the relaxation's first steps, and DFT finished it. No distortion of lower symmetry was looked for, except any that an order of spins or orbitals brings, so the crystal may be unstable against one.", "The hull is built from a list of measured and predicted phases of these elements, in the same method. Most of those were relaxed by a learned potential and then loosely by DFT, which in a few left the potential's cell as it was.", "A label such as Cs1 counts that element's sites, in the structure's order.", "The formation energy is relative to bcc Cs, orthorhombic S₈ and O₂ molecules.", "The gap in r²SCAN is typically 20 to 30% too narrow, by our tests."], "values": {"formation_energy_eV_per_atom": -1.785, "energy_above_hull_meV_per_atom": 18, "cohesive_energy_eV_per_atom": 4.22, "band_gap_eV": 6.11, "gap_is_direct": true, "least_direct_gap_eV": 6.11, "density_g_per_cm3": 3.47, "volume_Å3_per_atom": 20.37, "magnetic_order": "none", "dimensions_of_bonding": 3, "is_polar": true, "nearest_neighbours_Å": {"S–O": 1.46, "Cs–O": 3.16}, "neighbours": {"Cs1": "9 O (3 at 3.16 and 6 at 3.28 Å)", "Cs2": "12 O (3 at 3.23, 6 at 3.25 and 3 at 3.80 Å) [distorted CsO₁₂ anticuboctahedron]", "S1": "3 O at 1.46 Å and 1 S at 2.15 Å", "S2": "3 O at 1.46 Å and 1 S at 2.15 Å", "O1": "1 S at 1.46 Å and 3 Cs (1 at 3.16 and 2 at 3.25 Å)", "O2": "1 S at 1.46 Å and 4 Cs (1 at 3.23, 2 at 3.28 and 1 at 3.80 Å)"}, "shortest_distances_of_other_pairs_Å": {"Cs–S": 3.67}, "lowest_mixture_of_other_formulas": [{"formula": "Cs2S2O7", "space_group": "P-1", "share_of_atoms": 0.733, "formation_energy_eV_per_atom": -1.809, "structure_is_by_analogy": true}, {"formula": "Cs2SO4", "space_group": "Pnma", "share_of_atoms": 0.233, "formation_energy_eV_per_atom": -2.043, "structure_is_from": "the Materials Project"}, {"formula": "S", "share_of_atoms": 0.033}], "energy_above_that_mixture_meV_per_atom": 18}, "measured": ["Measured at an unlisted temperature: a = 6.357 Å and c = 11.539 Å (Liminga et al., Journal of Chemical Physics 73, 1432, 1980; COD 1530294). The relaxed volume is 0.9% larger. In the measured cell, the relaxed fractional coordinates put every atom within 0.04 Å of its measured place.", "Measured on Cs2S2O6 (hexagonal K1_2, P6322): density 3.49 g/cm³.", "Measured on Cs2S2O6 (hexagonal): density 3.503 g/cm³ (293 K, X-ray).", "Measured on Cs2S2O6 (hexagonal): density 3.503 g/cm³ (293 K, X-ray density).", "Measured: volume 20.19 Å³/atom (diffraction)."], "structure": {"cell": {"a": 6.349, "c": 11.672}, "sites": [["Cs", "2a", 0, 0, 0], ["Cs", "2b", "1/3", "2/3", 0.2395], ["S", "2b", "1/3", "2/3", 0.7207], ["S", "2b", "1/3", "2/3", 0.9053], ["O", "6c", 0.2044, 0.7956, 0.6909], ["O", "6c", 0.4619, 0.5381, 0.9376]], "relaxed_in": "r²SCAN", "before_relaxation": {"source": "a measured one from the Crystallography Open Database", "space_group": "P6_3mc", "cell": {"a": 6.357, "c": 11.539}, "sites": [["Cs", "2a", 0, 0, 0], ["Cs", "2b", "1/3", "2/3", 0.2387], ["S", "2b", "1/3", "2/3", 0.7235], ["S", "2b", "1/3", "2/3", 0.9061], ["O", "6c", 0.2056, 0.7944, 0.6896], ["O", "6c", 0.4606, 0.5394, 0.9365]]}}, "notes_on_the_results": {"notes": ["Learned potentials relaxed some other structures of this formula and put them higher, and DFT didn't calculate them. The nearest is in space group R3m, and is estimated to lie about 200 meV per atom higher.", "The relaxed crystal is itself among the listed phases, one from the Materials Project, and the Materials Project or the COD lists a sample in its space group.", "No moments survive from a start with parallel spins.", "The band gap is direct, at Γ."]}, "run_times": {"relaxation_and_ground_state": ["r²SCAN single point, 2 runs (20 atoms): 22 s (32 k-points, spin-polarised) and 27 s (144 k-points) on 4 vCPUs (AMD EPYC).", "r²SCAN relaxation (20 atoms, 32 k-points, 7 steps): 28 s on 4 vCPUs (AMD EPYC).", "r²SCAN single point with band energies (20 atoms, 32 k-points, bands at 39 k-points): 12 s on 16 vCPUs (AMD EPYC).", "r²SCAN single point with band energies (20 atoms, 32 k-points, bands at 3 k-points): 14 s on 4 vCPUs (AMD EPYC).", "Together these used 9.3 vCPU-minutes."]}}